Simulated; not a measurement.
{"material": "Al0.75Sc0.25N with Hf on 6.25% of the cation sites and compensating vacancies on 2.08% of the cation sites, as a (0001) film at 0% biaxial strain", "wanted": "its permittivity, stiffness and piezoelectric constants", "series": ["Al0.75Sc0.25N with 3 X on cation sites and 1 cation vacancy, in a cell of 48 formula units, as a film at 0% strain: the element X changes", "Al0.75Sc0.25N with 3 Hf on cation sites and 1 cation vacancy, in a cell of 48 formula units, as a film: the strain changes"], "method": "Plane-wave PAW DFT in our DFT code, at 0 K, in a neutral periodic cell of 48 formula units, Al32Sc12Hf3N48, with a smooth cutoff centred at 570 eV (510 in HSE06). Structures were searched with the learned potential PET-MAD, and relaxed on the forces of r²SCAN+rVV10. The cations are in one fixed quasi-random arrangement. Vacancies and guest anions are on the lowest sites that a search of the stress-free phase found. The film is a bulk cell with no surfaces, whose plane is held at this strain from the same composition's stress-free wurtzite phase (positive is tensile). Its height is free. Values in r²SCAN, PBEsol and LDA are each relaxed again in that functional, on its own lattice. Gaps are between the last filled and the first empty level on four k-points that include Γ, after a search for lower electronic states, and HSE06's are on the r²SCAN+rVV10 structures. Optical permittivities and Born charges are by perturbation theory, on k-points that our DFT code refines. The ions' harmonic response, the stiffness and the Berry phases are by finite differences on the k-point (¼, ¼, ¼).", "definitions": "Permittivities are relative and at fixed strain, stiffnesses are at fixed field, and piezoelectric constants are the proper ones. All are those of one domain, with no part from moving walls, hopping defects or a change of phase. Axis 3 is c, from a cation to the anion that it bonds along c, and the tensors are averaged about it. d33f = e33/C33 and e31f = e31 − e33·C13/C33 are a clamped film's, kt² = e33²/(e33² + ε₀·ε33·C33), and the sound speed is the longitudinal one at open circuit. Stiffnesses are the slopes of the stress in the strained state, and C13 is that of σ3. The effective polar frequency is that at which one vibration with all the Born charges' strength would give the ions' part of the permittivity. The shifts are means along axis 3, for a field or a strain along it, and linearity is tested only there. Coordinations are Hoppe's effective ones.", "known_errors": ["Mean errors of r²SCAN+rVV10 against measurements at room temperature, with marks that were set beforehand: undoped wurtzites' stiffness, 5% on 15 values (mark 10%); undoped wurtzites' piezoelectric constants, 17% on 6 values (mark 20%); undoped wurtzites' static permittivity, 8% on 5 values (mark 15%); AlScN's stiffness, 5% on 14 values (mark 10%) and 8% on 6 changes with doping (mark 50%); AlScN's piezoelectric constants e, 10% on 11 values (mark 20%) and 22% on 2 changes with doping (mark 50%); AlScN's piezoelectric constants d, 13% on 7 values (mark 30%); d33 in wurtzite alloys other than AlScN, 57% on 4 values (mark 30%), which misses; their gain in d33, 37% on 6 changes with doping (mark 50%); AlN alloys' coupling, 36% on 7 values (mark 30%) and 65% on 2 changes with doping (mark 50%), which misses; AlN alloys' sound speed, 6% on 5 values (mark 7%) and 20% on 3 changes with doping (mark 50%); AlN alloys' static permittivity, 19% on 8 values (mark 20%); wurtzites' optical permittivity, 12% on 11 values (mark 10%) and 37% on 5 changes with doping (mark 50%), which misses.", "For AlN and its alloys alone, the sizes were off by these amounts: static permittivity −35 to +15% (9 values); constants e −13 to +24% (14 values); constants d −22 to +28% (9 values); coupling −4 to +94% (7 values); stiffness −16 to +14% (19 values); optical permittivity −6 to −3% (3 values).", "Most alloys' measured values are films' or resonators', and laboratories differ by up to about half, so that error may not all be the method's. Strained films, GaN's piezoelectric constants and hosts other than AlN, GaN and ZnO weren't checked against measurements.", "Against denser k-meshes, in three alloys, the semilocal permittivities, stiffnesses and e33 moved by 0.2% at most, and the shears' e by under 2%.", "In 8 polar cells VASP, along our DFT code's patterns of shifts, differed on average by 12.6% in the ions' part of ε33, 1.2% in e33 and 0.3% in C33.", "In 12 nitride alloys, the standard deviation between two or three quasi-random arrangements was 0 to 8% in e33, 1 to 12% in d33f and 0 to 5% in ε33."], "phases": {"wurtzite": {"static_permittivity_33": {"r²SCAN+rVV10": 14.9, "r²SCAN": 14.98, "PBEsol": 16.12, "LDA": 15.78}, "static_permittivity_11": {"r²SCAN+rVV10": 9.45, "r²SCAN": 9.49, "PBEsol": 10.02, "LDA": 9.84}, "optical_permittivity_33": {"r²SCAN+rVV10": 5.28, "r²SCAN": 5.26, "PBEsol": 5.81, "LDA": 5.76}, "optical_permittivity_11": {"r²SCAN+rVV10": 4.99, "r²SCAN": 4.96, "PBEsol": 5.43, "LDA": 5.38}, "e33_C_per_m2": {"r²SCAN+rVV10": 2.72, "r²SCAN": 2.67, "PBEsol": 2.93, "LDA": 3.03}, "e31_C_per_m2": {"r²SCAN+rVV10": -0.68, "r²SCAN": -0.65, "PBEsol": -0.71, "LDA": -0.76}, "e15_C_per_m2": {"r²SCAN+rVV10": -0.21, "r²SCAN": -0.2, "PBEsol": -0.22, "LDA": -0.23}, "d33f_pm_per_V": {"r²SCAN+rVV10": 12.39, "r²SCAN": 12.18, "PBEsol": 15.24, "LDA": 15.19}, "e31f_C_per_m2": {"r²SCAN+rVV10": -2.26, "r²SCAN": -2.16, "PBEsol": -2.64, "LDA": -2.81}, "thickness_coupling_kt2_percent": {"r²SCAN+rVV10": 20.3, "r²SCAN": 19.7, "PBEsol": 23.8, "LDA": 24.8}, "C33_GPa": {"r²SCAN+rVV10": 219, "r²SCAN": 219, "PBEsol": 192, "LDA": 200}, "C11_GPa": {"r²SCAN+rVV10": 306, "r²SCAN": 305, "PBEsol": 288, "LDA": 302}, "C12_GPa": {"r²SCAN+rVV10": 154, "r²SCAN": 150, "PBEsol": 151, "LDA": 161}, "C13_GPa": {"r²SCAN+rVV10": 128, "r²SCAN": 125, "PBEsol": 127, "LDA": 135}, "C44_GPa": {"r²SCAN+rVV10": 107, "r²SCAN": 107, "PBEsol": 101, "LDA": 106}, "sound_speed_along_c_km_per_s": {"r²SCAN+rVV10": 8.34, "r²SCAN": 8.32, "PBEsol": 7.99, "LDA": 8.09}, "gap_eV": {"r²SCAN+rVV10": 2.86, "r²SCAN": 2.88, "PBEsol": 2.48, "LDA": 2.46, "HSE06": 3.69}, "lattice_constants_A": {"r²SCAN+rVV10": [3.274, 4.925], "r²SCAN": [3.276, 4.942], "PBEsol": [3.282, 4.902], "LDA": [3.258, 4.85]}, "what_explains_them_in_r²SCAN+rVV10": {"c_over_a": 1.505, "mean_u": 0.404, "least_and_most_buckling_of_a_column_A": [0.06, 0.59], "volume_per_cation_site_A3": 22.86, "density_g_per_cm3": 3.952, "by_element": {"Al": {"coordination": 4.0, "bond_A": 1.902, "bader_charge_e": 2.5, "born_charge_11_33_e": [2.64, 2.76], "shift_against_N_pm_per_MV_per_cm": 0.3, "shift_against_N_pm_per_percent_of_strain": 1.17}, "Sc": {"coordination": 4.0, "bond_A": 2.086, "bader_charge_e": 1.89, "born_charge_11_33_e": [3.0, 3.37], "shift_against_N_pm_per_MV_per_cm": 0.56, "shift_against_N_pm_per_percent_of_strain": 2.3}, "Hf": {"coordination": 4.5, "bond_A": 2.086, "bader_charge_e": 2.36, "born_charge_11_33_e": [3.64, 4.55], "shift_against_N_pm_per_MV_per_cm": 0.59, "shift_against_N_pm_per_percent_of_strain": 1.55}, "N": {"coordination": 3.7, "bond_A": 1.942, "bader_charge_e": -2.28, "born_charge_11_33_e": [-2.74, -2.97]}}, "mean_stress_in_the_plane_GPa": 0.0, "vacancies'_and_guest_anions'_sites": [{"what": "cation vacancy", "bonded_sites": ["N", "N", "N", "N"], "nearest_dopant_A": 3.1}], "effective_polar_frequency_11_33_per_cm": [611, 449], "ions'_part_of_the_permittivity_33": {"linear": 9.62, "between fields of ±1 MV/cm": 9.6}, "with_the_ions_clamped": {"e33_C_per_m2": -0.42, "C33_GPa": 378}, "ions'_part_of_e33_C_per_m2": {"linear": 3.13, "between strains of ±0.5%": 3.14}}}}, "changes": {"from": "Al0.75Sc0.25N with Hf on 6.25% of the cation sites and compensating vacancies on 2.08% of the cation sites, stress-free", "the wurtzite phase's static permittivity along c": {"r²SCAN+rVV10": 0.0, "r²SCAN": 0.0, "PBEsol": 0.0, "LDA": 0.0, "methods_agree_on_the_sign": "too close to tell"}, "the wurtzite phase's e33, in C/m²": {"r²SCAN+rVV10": 0.0, "r²SCAN": 0.01, "PBEsol": 0.0, "LDA": 0.0, "methods_agree_on_the_sign": "too close to tell"}, "the wurtzite phase's d33 with its plane clamped, in pm/V": {"r²SCAN+rVV10": 0.0, "r²SCAN": 0.01, "PBEsol": 0.01, "LDA": 0.03, "methods_agree_on_the_sign": "too close to tell"}, "the wurtzite phase's thickness coupling kt², in %": {"r²SCAN+rVV10": 0.0, "r²SCAN": 0.1, "PBEsol": 0.0, "LDA": 0.1, "methods_agree_on_the_sign": "too close to tell"}, "the wurtzite phase's C33, in GPa": {"r²SCAN+rVV10": 0, "r²SCAN": 0, "PBEsol": 0, "LDA": 0, "methods_agree_on_the_sign": "too close to tell"}}, "r²SCAN+rVV10_structure_of_the_wurtzite_phase": {"cell_A": [[9.821, 0.0, 0.0], [0.0, 11.34, 0.0], [0.0, 0.0, 9.851]], "fractional_positions": {"Al": "0.9993 0.0042 0.0050; 0.1610 0.2508 0.0032; 0.9998 0.1626 0.2536; 0.1641 0.4062 0.2496; 0.9963 0.9998 0.5050; 0.1523 0.2533 0.5030; 0.9969 0.1631 0.7570; 0.1647 0.4177 0.7564; 0.0004 0.4913 0.0003; 0.1573 0.9225 0.2580; 0.0066 0.4987 0.5045; 0.1596 0.7546 0.5140; 0.9920 0.6688 0.7559; 0.1603 0.9221 0.7523; 0.3297 0.1719 0.2660; 0.5023 0.4065 0.2684; 0.5076 0.2419 0.4998; 0.3325 0.4954 0.0083; 0.5000 0.7560 0.0020; 0.5067 0.9233 0.2610; 0.5121 0.7572 0.5055; 0.5013 0.9155 0.7491; 0.8394 0.2450 0.0060; 0.6672 0.1607 0.2569; 0.6734 0.9975 0.5083; 0.8377 0.2340 0.5042; 0.6730 0.1577 0.7529; 0.8353 0.7574 0.0009; 0.8337 0.9248 0.2591; 0.8306 0.7549 0.5066; 0.6745 0.6818 0.7520; 0.8420 0.9175 0.7512", "Sc": "0.1619 0.7522 0.9796; 0.3284 0.0040 0.0060; 0.4988 0.2524 0.9965; 0.3296 0.9931 0.4861; 0.3259 0.1678 0.7313; 0.5073 0.4186 0.7095; 0.3353 0.6742 0.2433; 0.3290 0.4984 0.4804; 0.3379 0.6668 0.7395; 0.6722 0.9954 0.9924; 0.8255 0.4087 0.2734; 0.6636 0.6695 0.2524", "Hf": "0.0001 0.6686 0.2457; 0.8392 0.4125 0.7135; 0.6695 0.5029 0.9745", "N": "0.9982 0.0024 0.1979; 0.1641 0.2447 0.1981; 0.0012 0.1589 0.4452; 0.1503 0.4091 0.4380; 0.0012 0.0032 0.6967; 0.1404 0.2606 0.6948; 0.0003 0.1659 0.9504; 0.1665 0.4170 0.9514; 0.0054 0.4921 0.1936; 0.1623 0.7661 0.1921; 0.0004 0.6655 0.4550; 0.1439 0.9083 0.4478; 0.0143 0.5121 0.6979; 0.1505 0.7575 0.7131; 0.9811 0.6543 0.9525; 0.1542 0.9281 0.9426; 0.3302 0.0041 0.2291; 0.4995 0.2426 0.2133; 0.3253 0.1775 0.4632; 0.4982 0.4004 0.4600; 0.3308 0.9853 0.7003; 0.5174 0.2362 0.6947; 0.3184 0.1752 0.9432; 0.4880 0.4238 0.9372; 0.3331 0.4852 0.2092; 0.4989 0.7706 0.1920; 0.3325 0.6892 0.4637; 0.5171 0.9179 0.4512; 0.3184 0.4932 0.6905; 0.5160 0.7572 0.6973; 0.3448 0.6592 0.9624; 0.4941 0.9106 0.9397; 0.6685 0.0007 0.2045; 0.8329 0.2360 0.2002; 0.6716 0.1590 0.4494; 0.8547 0.3996 0.4859; 0.6716 0.9945 0.7058; 0.8331 0.2273 0.6952; 0.6803 0.1711 0.9436; 0.8491 0.4026 0.9435; 0.6536 0.4888 0.1911; 0.8377 0.7670 0.1929; 0.6716 0.6886 0.4502; 0.8364 0.9195 0.4522; 0.6794 0.5183 0.7461; 0.8387 0.7556 0.6994; 0.6686 0.6879 0.9535; 0.8528 0.9127 0.9420"}}, "run_times": ["one phase's search with PET-MAD, and its r²SCAN+rVV10 relaxations in our DFT code (95 atoms): 389 s on 4 vCPUs (AMD EPYC).", "one phase's search with PET-MAD, and its r²SCAN+rVV10 relaxations in our DFT code (95 atoms): 400 s on 8 vCPUs (AMD EPYC).", "one phase's r²SCAN+rVV10 relaxations in our DFT code as a clamped film, with starts and steps from PET-MAD (95 atoms): 174 s on 8 vCPUs (Intel Xeon).", "r²SCAN+rVV10 relaxations and responses to fields and strains, for 1 phase, in our DFT code (95 atoms): 1,727 s on 16 vCPUs (Intel Xeon).", "the phases relaxed again in r²SCAN, in our DFT code, with steps from PET-MAD (95 atoms): 94 s on 8 vCPUs (Intel Xeon).", "r²SCAN relaxations and responses to fields and strains, for 1 phase, in our DFT code (95 atoms): 792 s on 16 vCPUs (Intel Xeon).", "the phases relaxed again in PBEsol, in our DFT code, with steps from PET-MAD (95 atoms): 59 s on 8 vCPUs (AMD EPYC).", "PBEsol relaxations and responses to fields and strains, for 1 phase, in our DFT code (95 atoms): 1,102 s on 16 vCPUs (Intel Xeon).", "the phases relaxed again in LDA, in our DFT code, with steps from PET-MAD (95 atoms): 53 s on 8 vCPUs (AMD EPYC).", "LDA relaxations and responses to fields and strains, for 1 phase, in our DFT code (95 atoms): 517 s on 16 vCPUs (Intel Xeon).", "HSE06 single points in our DFT code, with a search for lower electronic states (95 atoms): 249 s on 16 vCPUs (Intel Xeon 6975P-C)."]}